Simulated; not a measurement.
{"material": "amorphous SiO₂/largely crystalline HfO₂ with an oxide layer of 50% Lu and 50% Sr", "family": "dipole layers between amorphous silica and largely crystalline hafnia", "design": {"dopant": "Sr", "codopant": "Lu", "share": 50}, "added_cations_1e14_per_cm2": {"Lu": 3.63, "Sr": 3.63}, "method": "Learned potentials made this structure. NEP89 quenched the two films, and PET-MAD relaxed them, and then, with every mass set to 25 u, melted the middle of the stack at 5000 K, held it at 3200 K for 4.5 ps, cooled it to 1400 K in 9 ps and then to 100 K, and relaxed it. r²SCAN at 500 eV (PAW, Γ point, dipole correction) then relaxed it for up to 12 steps, towards 0.12 eV/Å. Atoms tagged 0 stayed where the potentials put them, and those tagged 2 moved as one body. The undoped stacks' and crystalline oxides' values were calculated beforehand in the DFT code, with the same PAW files. A threshold shift is the vacuum step of a blank, which is the same stack with a layer of HfO₂, less this stack's.", "check_against_measurements": "This method missed its check: for six elements, differences between mean shifts were 0.32 V off, where 0.25 was allowed and predicting no change gives 0.44. That supports a large change's direction, and not its size. The other quantities are unchecked. No measured shift was compared for Lu. Measured with Sr alone, in other stacks: the most negative of five caps of unknown dose (Kirsch et al., Applied Physics Letters, 2008), whose shifts were 0.25 to 0.6 V in size (Sivasubramani et al., VLSI Symposium 2007).", "limits": "There is no silicon channel, gate metal or fixed charge, and the layer was put at the interface by hand. The potentials have no explicit long-range electrostatics. PET-MAD's energies favour large dipoles more than r²SCAN's do, so it probably exaggerates differences between layers. The slab's free faces can set its gap. The melt's height is fixed by an assumed volume for each oxide, which the added thickness mostly repeats.", "note": "This is one small glass. Its step scatters from glass to glass by 0.6 to 1.2 V, depending on the layer, so only the mean of many is a prediction. A state's shares are as the DFT code divides it among the atoms, and another division would give other shares.", "zero_of_the_shifts": "The blank only adds HfO₂ to HfO₂, which should shift nothing, yet its vacuum step lies 0.26 ± 0.05 V from that of the stack with no layer, for an unknown cause. So the zero of these shifts is unsure by about that much, and those from the blank were mostly more negative than the measured ones.", "threshold_shift_of_all_cells_V": {"mean": -0.801, "standard_error": 0.08, "cells": 128, "mean_from_the_stack_with_no_layer": -0.537}, "r2SCAN": {"vacuum_step_hafnia_less_silica_eV": -2.403, "slab_gap_eV": 3.26, "highest_filled_state_shares": {"O": 0.89, "Si": 0.03, "Hf": 0.0, "Lu": 0.08, "Sr": 0.0}, "lowest_empty_state_shares": {"O": 0.39, "Si": 0.0, "Hf": 0.61, "Lu": 0.0, "Sr": 0.0}, "threshold_shift_V": 0.626, "largest_force_left_eV_per_angstrom": 0.084, "dopants": {"Lu": {"effective_coordination_number": 5.1, "oxygen_bond_angstrom": 2.182, "share_of_its_oxygens_on_Si": 0.5, "share_of_its_oxygens_on_Hf": 0.5}, "Sr": {"effective_coordination_number": 5.86, "oxygen_bond_angstrom": 2.551, "share_of_its_oxygens_on_Si": 0.67, "share_of_its_oxygens_on_Hf": 0.42}}, "Si_O_Si_bridges": 41, "oxygens_on_one_Si": 14, "O_O_bonds": 0}, "structure_from_the_learned_potentials": {"cell_angstrom": [10.5, 10.5, 30.0], "elements": "O O Si O Si Si Si O O O O Si O O O O O O O Si O Si O Si O Si Si O O Si O Si O O O O O Si O O Si O Si Si O O Si O O O O Si Si O O O Si O Si O O O O O O O O Si O Si Si O O O O O Hf O O Hf Hf Hf O O Hf O O O O O Hf O O Hf Hf Hf Hf O O O O O Hf O Hf O O O Hf O O O O O O O Hf Hf Hf Hf Hf O Hf Hf O O O O O O Hf O O Hf O O O Hf O O Hf O O O Lu O Sr O O Lu Lu Sr O Lu O Sr O Sr O O O O", "tags": "101011100100100101101010100100100100001110111010000001001110011101100010112121111111211222211212121111211221211222221111112121111111211112211111111111111111111111", "positions_angstrom": [[3.367, 1.362, 10.35], [4.858, 1.587, 7.925], [4.982, 6.889, 9.844], [4.294, 5.002, 7.004], [2.52, 3.974, 13.602], [3.132, 1.473, 11.989], [3.972, 6.41, 12.619], [9.667, 4.363, 6.408], [8.791, 8.791, 8.551], [6.556, 3.532, 13.346], [9.619, 6.216, 8.071], [8.195, 3.984, 7.029], [6.445, 3.322, 10.438], [8.882, 0.385, 5.457], [7.023, 5.058, 6.673], [2.625, 5.514, 13.024], [2.601, 3.229, 6.192], [2.625, 2.975, 12.32], [1.175, 3.833, 14.459], [2.325, 1.642, 6.293], [9.606, 6.33, 12.758], [7.65, 1.052, 6.303], [2.186, 0.376, 12.841], [9.894, 7.629, 8.808], [8.323, 1.211, 12.534], [5.708, 5.776, 7.26], [1.197, 8.036, 6.532], [7.492, 7.542, 18.134], [0.794, 8.129, 8.129], [0.125, 5.529, 6.978], [5.675, 8.09, 10.636], [8.999, 10.402, 8.557], [2.305, 1.253, 7.896], [3.567, 7.9, 12.982], [0.942, 1.291, 5.55], [7.701, 0.554, 7.855], [5.988, 5.991, 8.848], [3.509, 1.893, 8.803], [0.254, 1.679, 12.018], [8.082, 8.107, 11.359], [5.46, 4.34, 14.167], [0.524, 9.231, 5.679], [6.74, 9.031, 11.44], [0.552, 0.488, 13.118], [3.942, 3.74, 14.444], [8.339, 3.732, 8.626], [8.958, 6.767, 11.362], [3.242, 3.494, 8.812], [4.696, 9.592, 7.369], [5.389, 7.23, 6.599], [7.774, 2.646, 6.25], [4.857, 0.524, 6.667], [4.173, 8.086, 7.276], [8.122, 5.491, 10.738], [3.883, 7.493, 8.77], [3.593, 0.827, 5.684], [7.849, 3.989, 10.144], [10.28, 9.643, 12.743], [7.562, 4.504, 16.413], [1.544, 5.079, 7.638], [6.196, 0.616, 5.769], [6.071, 4.316, 15.747], [4.534, 1.16, 12.687], [10.167, 7.228, 10.345], [0.556, 6.672, 5.911], [9.305, 0.58, 10.0], [4.262, 6.052, 11.039], [10.387, 0.167, 6.037], [2.803, 8.039, 6.416], [2.924, 4.26, 7.407], [9.323, 1.538, 11.286], [10.269, 0.291, 7.647], [5.045, 2.743, 21.321], [8.51, 0.924, 21.693], [6.143, 4.512, 22.72], [2.167, 9.654, 18.232], [1.868, 6.259, 23.696], [5.13, 6.413, 21.098], [2.057, 0.732, 16.23], [8.999, 7.793, 19.614], [8.593, 4.388, 19.641], [3.298, 1.006, 17.692], [7.276, 0.922, 18.01], [8.497, 8.001, 21.719], [9.553, 1.01, 23.474], [7.311, 4.884, 18.002], [9.997, 0.535, 17.748], [6.141, 1.012, 22.727], [8.339, 2.76, 23.821], [3.198, 8.01, 23.658], [7.031, 6.265, 22.101], [2.05, 2.7, 18.14], [6.674, 10.475, 10.779], [1.868, 9.756, 23.7], [4.13, 8.051, 21.826], [7.032, 2.761, 22.102], [1.45, 2.524, 20.033], [8.337, 6.254, 23.817], [8.535, 5.508, 15.654], [7.516, 6.196, 20.161], [10.016, 8.293, 17.886], [0.376, 8.176, 20.432], [9.555, 4.51, 23.461], [10.446, 0.861, 14.606], [5.823, 6.338, 18.872], [3.194, 1.008, 23.647], [0.116, 2.752, 22.758], [10.012, 5.883, 19.584], [7.031, 9.762, 22.105], [8.552, 4.47, 21.701], [2.664, 6.31, 21.852], [8.337, 9.756, 23.827], [0.116, 6.258, 22.761], [0.115, 9.756, 22.77], [6.141, 8.012, 22.728], [0.828, 4.505, 24.534], [4.075, 4.509, 21.568], [4.149, 1.023, 21.835], [6.601, 9.467, 17.863], [6.34, 1.868, 16.495], [1.458, 6.366, 20.092], [5.093, 8.269, 18.614], [9.553, 8.01, 23.47], [0.638, 9.721, 16.589], [3.196, 4.512, 23.646], [2.689, 9.761, 21.86], [3.034, 0.998, 19.879], [10.035, 3.013, 19.296], [8.148, 2.994, 16.409], [2.584, 2.63, 21.82], [3.182, 7.769, 17.713], [5.13, 9.778, 21.207], [0.828, 1.01, 24.543], [8.881, 1.061, 19.421], [9.978, 8.768, 15.231], [2.916, 7.919, 19.97], [2.219, 4.449, 20.196], [1.867, 2.757, 23.694], [0.827, 8.005, 24.541], [7.89, 9.652, 19.765], [1.618, 9.711, 20.141], [2.031, 6.189, 18.181], [7.57, 2.678, 20.086], [0.35, 0.763, 20.301], [3.472, 4.386, 17.924], [2.238, 8.338, 16.079], [0.256, 2.536, 16.341], [8.997, 3.116, 10.983], [7.318, 9.084, 16.061], [6.338, 1.793, 11.866], [8.334, 10.122, 14.106], [9.197, 4.064, 13.378], [4.774, 4.667, 19.5], [8.736, 7.538, 16.323], [5.202, 5.833, 13.563], [4.566, 9.76, 14.219], [6.641, 0.944, 14.878], [1.077, 7.683, 13.4], [4.537, 2.578, 17.233], [6.629, 9.211, 13.073], [4.975, 0.002, 17.039], [4.506, 6.197, 17.301]]}, "structure_after_r2SCAN": {"cell_angstrom": [10.5, 10.5, 30.0], "elements": "O O Si O Si Si Si O O O O Si O O O O O O O Si O Si O Si O Si Si O O Si O Si O O O O O Si O O Si O Si Si O O Si O O O O Si Si O O O Si O Si O O O O O O O O Si O Si Si O O O O O Hf O O Hf Hf Hf O O Hf O O O O O Hf O O Hf Hf Hf Hf O O O O O Hf O Hf O O O Hf O O O O O O O Hf Hf Hf Hf Hf O Hf Hf O O O O O O Hf O O Hf O O O Hf O O Hf O O O Lu O Sr O O Lu Lu Sr O Lu O Sr O Sr O O O O", "tags": "101011100100100101101010100100100100001110111010000001001110011101100010112121111111211222211212121111211221211222221111112121111111211112211111111111111111111111", "positions_angstrom": [[3.403, 1.326, 10.328], [4.858, 1.587, 7.925], [4.954, 6.825, 9.804], [4.294, 5.002, 7.004], [2.669, 3.875, 13.65], [3.229, 1.294, 11.956], [4.061, 6.262, 12.52], [9.667, 4.363, 6.408], [8.791, 8.791, 8.551], [6.538, 3.33, 13.3], [9.619, 6.216, 8.071], [8.195, 3.984, 7.029], [6.518, 3.19, 10.458], [8.882, 0.385, 5.457], [7.023, 5.058, 6.673], [2.739, 5.349, 12.958], [2.601, 3.229, 6.192], [2.825, 2.78, 12.472], [1.324, 3.72, 14.479], [2.325, 1.642, 6.293], [9.624, 6.259, 12.722], [7.65, 1.052, 6.303], [2.228, 0.124, 12.587], [9.894, 7.629, 8.808], [8.407, 1.175, 12.498], [5.708, 5.776, 7.26], [1.197, 8.036, 6.532], [8.124, 7.187, 17.758], [0.794, 8.129, 8.129], [0.125, 5.529, 6.978], [5.62, 8.025, 10.593], [8.999, 10.402, 8.557], [2.305, 1.253, 7.896], [3.631, 7.758, 12.781], [0.942, 1.291, 5.55], [7.701, 0.554, 7.855], [5.988, 5.991, 8.848], [3.509, 1.893, 8.803], [0.318, 1.662, 12.109], [8.074, 8.002, 11.316], [5.609, 4.281, 14.128], [0.524, 9.231, 5.679], [6.716, 8.909, 11.354], [0.656, 0.327, 13.037], [4.056, 3.815, 14.638], [8.339, 3.732, 8.626], [8.942, 6.663, 11.332], [3.242, 3.494, 8.812], [4.696, 9.592, 7.369], [5.389, 7.23, 6.599], [7.774, 2.646, 6.25], [4.857, 0.524, 6.667], [4.173, 8.086, 7.276], [8.114, 5.409, 10.723], [3.883, 7.493, 8.77], [3.593, 0.827, 5.684], [7.894, 3.895, 10.151], [10.236, 9.618, 12.533], [7.914, 4.253, 16.151], [1.544, 5.079, 7.638], [6.196, 0.616, 5.769], [6.361, 4.332, 15.617], [4.603, 0.899, 12.64], [10.186, 7.188, 10.351], [0.556, 6.672, 5.911], [9.398, 0.551, 9.994], [4.279, 5.893, 10.942], [10.387, 0.167, 6.037], [2.803, 8.039, 6.416], [2.924, 4.26, 7.407], [9.422, 1.504, 11.276], [10.269, 0.291, 7.647], [5.722, 2.447, 20.955], [9.171, 0.598, 21.366], [6.814, 4.194, 22.378], [2.746, 9.426, 17.97], [2.539, 5.94, 23.355], [5.796, 6.06, 20.77], [2.717, 0.474, 15.907], [9.641, 7.447, 19.24], [9.236, 4.073, 19.301], [3.887, 0.729, 17.435], [7.958, 0.558, 17.722], [9.176, 7.652, 21.385], [10.224, 0.691, 23.133], [7.805, 4.49, 17.77], [10.673, 0.189, 17.548], [6.812, 0.693, 22.386], [9.01, 2.441, 23.48], [3.868, 7.692, 23.317], [7.702, 5.946, 21.76], [2.731, 2.518, 17.834], [6.786, 10.358, 10.722], [2.539, 9.437, 23.359], [4.792, 7.734, 21.479], [7.702, 2.442, 21.761], [2.086, 2.263, 19.704], [9.008, 5.936, 23.476], [8.912, 5.236, 15.411], [8.153, 5.873, 19.822], [10.631, 8.0, 17.531], [0.995, 7.876, 20.077], [10.226, 4.192, 23.12], [10.864, 0.491, 14.627], [6.402, 6.013, 18.623], [3.864, 0.689, 23.306], [0.787, 2.433, 22.417], [10.639, 5.572, 19.187], [7.702, 9.443, 21.764], [9.244, 4.155, 21.35], [3.352, 6.04, 21.518], [9.008, 9.437, 23.486], [0.786, 5.939, 22.42], [0.786, 9.437, 22.428], [6.812, 7.693, 22.387], [1.499, 4.186, 24.193], [4.657, 4.174, 21.195], [4.82, 0.723, 21.496], [7.271, 9.109, 17.614], [6.872, 1.442, 16.268], [2.088, 6.069, 19.736], [5.796, 7.963, 18.503], [10.224, 7.692, 23.129], [1.287, 9.415, 16.238], [3.866, 4.193, 23.305], [3.355, 9.455, 21.537], [3.659, 0.722, 19.572], [10.644, 2.689, 18.874], [8.476, 2.742, 15.951], [3.291, 2.307, 21.494], [3.87, 7.555, 17.5], [5.792, 9.475, 20.893], [1.499, 0.692, 24.202], [9.536, 0.728, 19.137], [10.91, 8.263, 14.877], [3.538, 7.658, 19.664], [2.532, 4.162, 20.158], [2.538, 2.438, 23.353], [1.498, 7.686, 24.2], [8.511, 9.299, 19.486], [2.214, 9.437, 19.867], [2.72, 5.903, 17.863], [8.222, 2.363, 19.767], [0.996, 0.517, 20.071], [4.163, 4.159, 17.158], [3.044, 8.197, 15.861], [0.71, 2.235, 16.258], [9.122, 3.078, 10.938], [8.036, 8.869, 15.76], [6.391, 1.644, 11.864], [8.337, 9.834, 13.773], [9.52, 3.913, 13.328], [5.093, 4.428, 19.09], [9.424, 7.254, 15.902], [5.323, 5.724, 13.438], [4.526, 9.524, 14.175], [6.834, 0.654, 14.579], [1.189, 7.639, 12.601], [5.173, 2.245, 16.918], [6.562, 9.0, 12.976], [5.576, -0.358, 16.918], [5.181, 6.081, 16.98]]}, "run_times": ["melt and quench of 2 cells with the learned potential PET-MAD, 64 runs (162 atoms): 1,963 to 6,374 s each on 4 vCPUs (AMD EPYC, Intel Xeon).", "r²SCAN relaxation, 128 runs (162 atoms): 132 to 959 s each on 16 vCPUs (AMD EPYC, Intel Xeon).", "HSE06 single point, 4 runs (162 atoms): 443 to 1,154 s each on 16 vCPUs (AMD EPYC, Intel Xeon)."]}